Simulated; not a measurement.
{"formula": "AgIn3As2Se2", "space_group": "P-4m2", "property": "surface energy and work function", "of": {"face": "(0 0 1)", "termination": "half a plane of Ag, with Se at 1.54 Å beneath it as cut"}, "method": {"name": "r²SCAN+rVV10 on a slab", "program": "dft", "known_error": "In our r²SCAN tests, work functions were 0.2 eV too low on average and up to 0.7 (37 faces of 16 crystals), and five elements' mean surface energies within 21% of measurement; compounds' are untested."}, "notes": ["The surface stress is rough: in our test on one face of a metal, it went from 0.8 to 1.9 N/m with the mesh and the thickness.", "The cut leaves half of one plane on each side, and a face that ends in a whole plane can have very different values.", "The cut breaks 11.0 Ag–Se (2.63 Å) bonds per nm², for the two new faces together.", "The slab is bare and stoichiometric. A learned potential (PET-OMat) chose its cut and starting positions, from which r²SCAN+rVV10 relaxed it. A reconstruction may have been missed, and no other thickness was tried.", "The remaining notes are on the crystal's structure and ground state.", "r²SCAN+rVV10 puts Cu's and Ag's filled d levels too high, so such a compound's gap is typically 0.6 to 1.1 eV too narrow, and can close."], "caution": "Some of these results are doubtful; see the notes after them.", "values": {"surface_energy_J_per_m2": 0.31, "work_function_eV": null, "tensile_surface_stress_averaged_over_directions_N_per_m": 0.2, "outer_atoms_move_out_from_slab_middle_A": {"Ag": -1.32}}, "structure": {"cell": {"a": 4.267, "c": 12.253}, "sites": [["Ag", "1a", 0, 0, 0], ["In", "1d", 0, 0, 0.5], ["In", "2f", 0.5, 0.5, 0.2507], ["As", "2g", 0, 0.5, 0.375], ["Se", "2g", 0, 0.5, 0.8741]], "relaxed_in": "r²SCAN+rVV10", "starting_structure": "a calculated one, made by putting other elements into a structure from the Materials Project or the Crystallography Open Database and relaxing it with the learned potential PET-OMat", "slab": {"atoms": 16, "thickness_A": 12.3, "surface_cell": {"a": 6.03, "b": 6.03, "gamma": 90.0}}}, "ground_state": {"method": "r²SCAN+rVV10", "program": "dft", "energy_above_hull_meV_per_atom": 11, "magnetic_order": "none"}, "notes_on_the_results": {"notes": ["The crystal has next to no gap, but the slab has one of 1.30 eV, and its Fermi level is taken at the middle of that. So its levels are unreliable, and aren't given as values.", "Relaxing moves Ag atoms by up to 1.3 Å, so the values are of a face that has rearranged, and may no longer end as it was cut.", "The atoms of so soft a crystal can stay where the learned potential left them, with forces under the limit, so the outer atoms' moves are unsure."]}, "run_times": {"this_property": ["The learned potential PET-OMat, first guess at the structure, which DFT may not use (8 atoms): 13 s on 4 vCPUs (AMD EPYC).", "The learned potential PET-OMat, screening and relaxations of candidate slabs, 3 runs (at most 112 atoms): from 39 s (1 face) to 2.2 min (14 faces) on 16 vCPUs, summing to 4.1 min.", "r²SCAN+rVV10 relaxation in a fixed cell (16 atoms, 36 k-points, cell with vacuum, 5 steps): 13 s on 16 vCPUs (AMD EPYC).", "r²SCAN+rVV10 single point (16 atoms, 81 k-points, cell with vacuum): 20 s on 16 vCPUs (Intel Xeon).", "r²SCAN+rVV10 single point (16 atoms, 486 k-points): 91 s on 4 vCPUs (Intel Xeon 6975P-C).", "r²SCAN+rVV10 single point with band energies (16 atoms, 81 k-points, bands at 10 k-points, cell with vacuum): 96 s on 4 vCPUs (Intel Xeon Platinum 8124M).", "r²SCAN+rVV10 relaxation in a fixed cell (24 atoms, 27 k-points, cell with vacuum, 5 steps): 6 s on one H100 GPU.", "r²SCAN+rVV10 relaxation in a fixed cell, 2 runs (24 atoms, 27 k-points, cell with vacuum): 68 s (8 steps) and 1.9 min (12 steps) on 16 vCPUs (AMD EPYC).", "r²SCAN+rVV10 single point, 5 runs: from 20 s (8 atoms, 1,040 k-points) to 59 s (24 atoms, 65 k-points, cell with vacuum) on 16 vCPUs (AMD EPYC), summing to 3.7 min.", "Together these used 3.3 vCPU-hours and 6 s of an H100.", "These runs were for 4 cuts of its faces together."]}}